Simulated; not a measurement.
{"formula": "CuHPO3·2H2O", "space_group": "P2_12_12_1", "property": "band gap and magnetic moments under pressure", "method": {"name": "r²SCAN, from cells of slightly less and more volume with the shape and atoms relaxed, at 0 K", "program": "dft", "known_error": "In our tests of r²SCAN on nine mostly stiff crystals without moments, the gap's dE/d ln V was on average 1.0 eV from the measured one and its dE/dP 7 meV per GPa, though a soft crystal's error per GPa can be many times that, and those tests say nothing of a magnet's slopes."}, "notes": ["The remaining notes are on the crystal's structure and ground state.", "r²SCAN binds monovalent Cu in oxides too weakly against divalent Cu and the metal, by about 0.1 eV for each Cu atom in our test against measurement. So it makes Cu₂O unstable against CuO and Cu, though the real one is stable.", "r²SCAN can choose the wrong magnetic order, or give one to a crystal that really has none."], "caution": "The crystal's structure or ground state is in some doubt; see the notes after the results.", "structure": {"cell": {"a": 6.651, "b": 7.34, "c": 8.958}, "sites": [["Cu", "4a", 0.2306, 0.031, 0.4041], ["H", "4a", 0.0167, 0.4422, 0.3422], ["H", "4a", 0.062, 0.6449, 0.3245], ["H", "4a", 0.139, 0.692, 0.6133], ["H", "4a", 0.1208, 0.3128, 0.5591], ["H", "4a", 0.1862, 0.6321, 0.9635], ["P", "4a", 0.0111, 0.3175, 0.8523], ["O", "4a", 0.0012, 0.9722, 0.5327], ["O", "4a", 0.023, 0.8863, 0.8079], ["O", "4a", 0.0471, 0.056, 0.1862], ["O", "4a", 0.193, 0.2888, 0.4635], ["O", "4a", 0.2165, 0.2233, 0.8578]], "relaxed_in": "r²SCAN", "starting_structure": "a measured one from the Crystallography Open Database"}, "values": {"gap_slope_with_pressure_meV_per_GPa": -36.3, "gap_slope_with_log_volume_eV": 1.81, "least_direct_gap_slope_with_log_volume_eV": 1.85, "log_moment_slope_with_log_volume": 0.01, "hydrostatic_bulk_modulus_GPa": 49.9}, "ground_state": {"method": "r²SCAN", "program": "dft", "energy_above_hull_meV_per_atom": 114, "band_gap_eV": 1.68, "magnetic_order": "antiferromagnetic"}, "notes_on_the_results": {"notes": ["With 2% less and more volume (steps of 0.02 in ln V), and the shape and atoms relaxed, in the same magnetic order, the pressure changes by +1.04 and −0.96 GPa, which is a bulk modulus of 49.9 GPa. Each 1% of volume changes a by 0.23%, b by 0.17% and c by 0.60%.", "The r²SCAN gap changes by −38 meV when squeezed and by +35 meV when stretched, so dE/d ln V is 1.81 eV and dE/dP is −36.3 meV per GPa.", "The least direct gap changes by −38 meV when squeezed and by +36 meV when stretched, so its dE/d ln V is 1.85 eV and its dE/dP is −37.0 meV per GPa.", "The integral of the spin density's size, which is 0.09 μB per atom, changes by −0.02% when squeezed and by +0.01% when stretched, so d ln m/d ln V is 0.01.", "The remaining notes are on the crystal's structure and ground state.", "Without a U, the gap in r²SCAN of a compound with moments on an open d shell can be several times too narrow."]}, "run_times": {"this_property": ["r²SCAN relaxation in a fixed cell, 8 runs (48 atoms, 96 k-points, spin-polarised): from 80 s (2 steps) to 3.9 min (6 steps) on 16 vCPUs, summing to 19 min.", "r²SCAN single point with band energies, 3 runs (48 atoms, 96 k-points, bands at 34 k-points, spin-polarised): 58 to 72 s each on 16 vCPUs (AMD EPYC), summing to 3.1 min.", "Together these used 5.8 vCPU-hours."]}}